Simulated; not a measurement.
{"formula": "SrAu2In5", "space_group": "Immm", "property": "plasma frequency and Fermi velocity", "method": {"name": "r²SCAN", "program": "The DFT code and BoltzTraP2 26.3.1", "known_error": "In our tests on 28 metals, its plasma frequencies missed the measured ones by 13% in the median and were mostly too high, most of all in the magnets Fe and FeSn, at 1.7 and 2.6 times the measured."}, "notes": ["BoltzTraP2 interpolated the bands from 826 irreducible k-points. The sums over the Fermi surface are at 300 K, without spin–orbit coupling. The plasma frequency is Drude's, unscreened. All electrons are taken to have one mean free path λ, which isn't calculated. Correlations that make electrons heavier are left out."], "values": {"plasma_frequency_eV": 4.8, "rms_fermi_velocity_1e5_m_per_s": 8.2, "resistivity_times_mean_free_path_1e-16_ohm_m2": 18.3, "lowest_plasma_frequency_eV": 4.3, "highest_plasma_frequency_eV": 5.61, "resistivity_times_mean_free_path_along_best_axis_1e-16_ohm_m2": 13.7, "resistivity_times_mean_free_path_along_worst_axis_1e-16_ohm_m2": 22.2}, "structure": {"cell": {"a": 4.44, "b": 8.246, "c": 10.826}, "sites": [["Sr", "2a", 0, 0, 0], ["Au", "4j", 0.5, 0, 0.2393], ["In", "2d", 0.5, 0, 0.5], ["In", "8l", 0, 0.1908, 0.3529]], "relaxed_in": "r²SCAN", "starting_structure": "a calculated one from the Alexandria database"}, "ground_state": {"method": "r²SCAN", "program": "dft", "energy_above_hull_meV_per_atom": 42, "magnetic_order": "none"}, "notes_on_the_results": {"notes": ["The plasma frequency is 5.61 eV along a, 4.38 along c and 4.30 along b, with a root mean square of 4.80. On their own k-mesh, these sums have 0.33 states per eV and atom at the Fermi level.", "The resistivity times λ is 13.7 × 10⁻¹⁶ Ω m² along a, 22.0 along b and 22.2 along c, with a harmonic mean of 18.3.", "The remaining notes are on the crystal's structure and ground state.", "The crystal's relaxation began in space group C2/m with 8 atoms in the primitive cell, and ended within 0.03 Å of the higher symmetry of space group Immm."]}, "run_times": {"this_property": ["r²SCAN single point with band energies, 5 runs (8 atoms, 288 k-points): from 10 s (bands at 304 k-points) to 27 s (bands at 826 k-points) on 16 vCPUs (AMD EPYC), summing to 86 s.", "BoltzTraP2, band interpolation and Boltzmann transport, 3 runs (8 atoms, 4 bands): from 10 s (113 irreducible k-points) to 12 s (826 irreducible k-points) on 4 vCPUs (AMD EPYC), summing to 33 s.", "Together these used 25 vCPU-minutes."]}}